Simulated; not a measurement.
{"formula": "Y5CoRh4", "space_group": "P4/mmm", "property": "plasma frequency and Fermi velocity", "method": {"name": "r²SCAN", "program": "The DFT code and BoltzTraP2 26.3.1", "known_error": "In our tests on 28 metals, its plasma frequencies missed the measured ones by 13% in the median and were mostly too high, most of all in the magnets Fe and FeSn, at 1.7 and 2.6 times the measured."}, "notes": ["BoltzTraP2 interpolated the bands from 11856 irreducible k-points. The sums over the Fermi surface are at 300 K, without spin–orbit coupling. The plasma frequency is Drude's, unscreened. All electrons are taken to have one mean free path λ, which isn't calculated. Correlations that make electrons heavier are left out.", "These are the figures of the magnetic order that is given, and can change much with that order.", "The remaining notes are on the crystal's structure and ground state.", "r²SCAN puts the magnetic metals Cr, Fe and Co too low in energy beside many of their compounds, so one that has been made can seem unstable, most of all where that element is among its competing phases.", "r²SCAN can give a metal moments that are too large, or that the real one lacks, and can choose the wrong order."], "values": {"plasma_frequency_eV": 3.54, "rms_fermi_velocity_1e5_m_per_s": 5.05, "resistivity_times_mean_free_path_1e-16_ohm_m2": 21.9, "lowest_plasma_frequency_eV": 3.44, "highest_plasma_frequency_eV": 3.75, "resistivity_times_mean_free_path_along_best_axis_1e-16_ohm_m2": 21.3, "resistivity_times_mean_free_path_along_worst_axis_1e-16_ohm_m2": 23.3, "spin_polarisation_of_current_percent": 24}, "structure": {"cell": {"a": 3.409, "c": 17.108}, "sites": [["Y", "1a", 0, 0, 0], ["Y", "2g", 0, 0, 0.2008], ["Y", "2g", 0, 0, 0.401], ["Co", "1d", 0.5, 0.5, 0.5], ["Rh", "2h", 0.5, 0.5, 0.1004], ["Rh", "2h", 0.5, 0.5, 0.3]], "relaxed_in": "r²SCAN", "starting_structure": "a calculated one from the Alexandria database"}, "ground_state": {"method": "r²SCAN", "program": "dft", "energy_above_hull_meV_per_atom": 17, "magnetic_order": "ferromagnetic"}, "notes_on_the_results": {"notes": ["The plasma frequency is 3.44 eV in the ab plane and 3.75 along c, with a root mean square of 3.54.", "The resistivity times λ is 21.3 × 10⁻¹⁶ Ω m² in the ab plane and 23.3 along c, with a harmonic mean of 21.9.", "The mean plasma frequency is 2.80 eV for the majority spin and 2.18 eV for the minority spin, which add in squares. In these sums the two spins have 0.22 and 0.15 states per eV and atom, with root-mean-square velocities of 5.16 and 4.88 × 10⁵ m/s. With one relaxation time, the current's spin polarisation is 24%, in favour of the majority spin."]}, "run_times": {"this_property": ["r²SCAN single point with band energies, 46 runs (10 atoms, 800 k-points, spin-polarised): from 22 s (bands at 56 k-points) to 58 s (bands at 539 k-points) on 16 vCPUs (AMD EPYC), summing to 33 min.", "BoltzTraP2, band interpolation and Boltzmann transport, 5 runs (10 atoms): from 14 s (18 bands, 56 irreducible k-points) to 38 s (19 bands, 1,740 irreducible k-points) on 4 vCPUs (AMD EPYC), summing to 97 s.", "BoltzTraP2, band interpolation and Boltzmann transport, 2 runs (10 atoms, 19 bands): 2.1 min (4,536 irreducible k-points) and 14 min (11,856 irreducible k-points) on 32 vCPUs.", "Together these used 18 vCPU-hours."]}}